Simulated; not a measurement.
{"formula": "W2C", "space_group": "P-31m", "property": "dilute substitutional solute", "of": {"solute": "Sb"}, "method": {"name": "r²SCAN supercell, relaxed in a fixed cell and corrected for its strain", "program": "dft", "known_error": "In pure non-magnetic metals, plain r²SCAN missed 22 measured heats of solution by 0.13 eV on average and up to 0.5, 32 changes of volume by 0.6 Å³ and up to 3.8, with transition metals' the worst, and 18 bindings with a vacancy by 0.07 eV and up to 0.2, and all three heats at saturation were 0.3 to 0.7 eV too high; no compound was checked."}, "notes": ["One atom of Sb took the place of one of W or C in a supercell of 72 atoms that repeats every 9.5 Å, and the atoms were relaxed in the fixed cell. Each of three unlike sites was calculated.", "An element's sites are numbered in the order in which the structure lists them.", "The values leave out spin–orbit coupling."], "caution": "Some of these results are doubtful; see the notes after them.", "values": {"replaces": "W", "heat_of_solution_from_its_element_eV": 4.5, "chemical_potential_of_the_replaced_atom_for_that_heat_from_its_element_eV": 0.0, "heat_of_solution_at_saturation_eV": 4.5, "change_of_volume_Å3_per_solute_atom": 6.2}, "structure": {"cell": {"a": 5.226, "c": 4.744}, "sites": [["W", "6k", 0.3321, 0, 0.2476], ["C", "1a", 0, 0, 0], ["C", "2d", "1/3", "2/3", 0.5]], "relaxed_in": "r²SCAN", "starting_structure": "a calculated one from the Open Quantum Materials Database"}, "ground_state": {"method": "r²SCAN", "program": "dft", "energy_above_hull_meV_per_atom": 127, "magnetic_order": "none"}, "notes_on_the_results": {"notes": ["Its heat of solution on W is 4.50 eV, counted from rhombohedral Sb (space group R-3m). By these energies the host lies above a mixture of other phases, and so can't grow in equilibrium. The conditions that those would set stand in for its growth, with a chemical potential, counted from the element at 0 K, of 0.00 eV for W. The heat would be 6.76 eV on C1 and 7.24 eV on C2. None of the compounds of Sb that were calculated would form first in that growth, so the heat at saturation is the same. The higher the heat at saturation, the less dissolves. The host lies 127 meV per atom above its competing phases of other formulas, and is taken as level with them for the chemical potentials, which is a convention: setting them by the host and some of those phases could move a heat by many times that much.", "With the Sb on W, relaxing moves the nearest atoms: 3 C by 0.12 to 0.24 Å outwards. The Sb ends 0.17 Å off the site, and as nearest neighbours has 3 C at 2.26 to 2.32 Å. By the cell's stress and the host's bulk modulus, each atom of Sb would swell the crystal by 6.2 Å³, or 50% of a mean atom's volume. For the fixed cell's strain, 0.03 eV has been taken off its energy there. This state has no moments, and no run started with one on the solute.", "On C1 the Sb would change the volume by +17.2 Å³, ends 1.45 Å off the site, and has 6 W at 2.45 to 2.86 Å. On C2 it would change the volume by +21.7 Å³, ends 0.85 Å off the site, and has 8 W at 2.50 to 2.97 Å and 2 C at 2.85 Å.", "No site between the atoms was calculated. Each cell was relaxed again after the Sb had been pushed 0.3 Å off its place, so that no symmetry could hold it. That lowered the cell's energy by 2.15 eV for the lone Sb on C1 and 1.20 eV for the lone Sb on C2, and the results above are for those forms. A lower form may still have been missed. Zero-point motion and the entropy of vibrations are left out.", "The remaining notes are on the crystal's structure and ground state.", "Another structure of this formula, one from the Materials Project in space group Pbcn, lies 16 meV per atom below the crystal."]}, "run_times": {"this_property": ["Choice of a supercell: 2 s on 16 vCPUs (AMD EPYC).", "r²SCAN single point (9 atoms, 1,536 k-points): 30 s on 4 vCPUs (AMD EPYC).", "r²SCAN single point (9 atoms, 1,536 k-points): 3 s on one H100 GPU.", "r²SCAN single point, 11 runs: from 7 s (9 atoms, 1,536 k-points) to 8.3 min (72 atoms, 192 k-points) on 16 vCPUs (AMD EPYC), summing to 37 min.", "r²SCAN relaxation in a fixed cell, 11 runs (72 atoms, 3×3×3 k-mesh): from 34 s (5 steps) to 3.7 min (9 steps) on 16 vCPUs (AMD EPYC), summing to 22 min.", "Together these used 16 vCPU-hours and 3 s of an H100.", "Its runs, timed or not, include those on the perfect crystal, but not any shared ones behind its elements' energies and its competing phases."]}}